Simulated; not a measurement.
{"material": "amorphous Y₀.₇Mg₀.₃O₁.₃₅ on GaN", "family": "amorphous insulators on GaN and silicon carbide", "design": {"channel": "GaN", "host": "Y", "guest": "Mg", "share": 0.3, "nitrogen": 0}, "what": "one periodic stack of amorphous Y₀.₇Mg₀.₃O₁.₃₅ and GaN(0001), with two interfaces", "formula": "Ga120Mg14Y32H18N120O71", "method": "Quenched from the melt with the learned potential PET-MAD, and partly relaxed in r²SCAN with the channel's inner planes held. The barriers use this stack's line-up, HSE06 edges for the channel, and dielectric-dependent PBE0 edges for the vibrating glass. The channel is two mirrored halves, whose backs are capped with hydrogen and face each other across a gap.", "check_against_measurements": {"summary": "Barriers for holes were compared with 18 photoemission values from three groups, mostly of simple oxides on GaN. A change of insulator within one group's values was 0.63 eV off, against 1.03 eV for predicting no change, but among the metal oxides alone it was hardly better than predicting no change. Barriers for electrons failed the same check (1.6 eV off, no better than no change), and oxynitrides, the interface's own dipole and the other properties are unchecked.", "properties": {"barrier for holes": {"bar": "missed, with an error in a change of 0.63 eV, where 0.5 was allowed and predicting no change gives 1.03", "least_change_taken_as_resolved": "0.65 eV"}}, "failed": {"barrier for electrons": "an error in a change of 1.63 eV, against a bar of 0.50 and 1.60 for predicting no change"}}, "known_limit": "Against 12 measured cases on GaN and SiC, ten of this method's conduction edges were within about 0.8 eV, as often high as low. MgO's was about 3 eV too low, and that of an oxide of Al and Ti 1.5 eV too high. So a change in the barrier for electrons between insulators was no better than predicting none.", "caveats": ["By our own rule, a cell is partly crystallised if its cations' strongest Bragg peak is over half a perfect crystal's. Glassy ones have 0.15 to 0.4 of it, and some lie between.", "The hybrid's gaps of these glasses can miss those of real films by about 2 eV either way. Silica's is 9.9 eV against a measured 8.9 (Afanas'ev and Stesmans, 2000), and MgO's barriers on GaN are 2.3 eV for holes and 0.1 for electrons, against a measured 1.2 and 2.8 (Supardan and colleagues, 2019)."], "quench_ps": 13.8, "partly_crystallised": false, "strongest_bragg_peak_of_the_cations": 0.388, "barriers_ev": {"electrons": 1.127, "holes": 1.361}, "r2scan_gap_at_one_k_point_ev": 2.129, "largest_force_left_ev_angstrom": 0.068, "structure_from_learned_potential": {"lattice_angstrom": [[9.567, 5.524, 0.0], [-9.567, 5.524, 0.0], [0.0, 0.0, 45.438]], "sites_fractional": [["Ga", 0.9951, 0.4919, 0.6168], ["Ga", 0.1632, 0.8265, 0.6177], ["Ga", 0.9943, 0.0017, 0.617], ["Ga", 0.1724, 0.3346, 0.6162], ["Ga", 0.3299, 0.6654, 0.6175], ["Ga", 0.3264, 0.1608, 0.6164], ["Ga", 0.4951, 0.5004, 0.6204], ["Ga", 0.6606, 0.8346, 0.6194], ["Ga", 0.5, 0.0056, 0.618], ["Ga", 0.6602, 0.34, 0.617], ["Ga", 0.8323, 0.6698, 0.6188], ["Ga", 0.8316, 0.1643, 0.616], ["N", 0.1614, 0.6605, 0.6033], ["N", 0.3299, 0.9949, 0.6034], ["N", 0.1624, 0.1641, 0.6025], ["N", 0.336, 0.5036, 0.6029], ["N", 0.4971, 0.8359, 0.6041], ["N", 0.4914, 0.3337, 0.6035], ["N", 0.6632, 0.6672, 0.6055], ["N", 0.8259, 0.9959, 0.603], ["N", 0.667, 0.1728, 0.6038], ["N", 0.8319, 0.5028, 0.6039], ["N", 0.9985, 0.8345, 0.604], ["N", 0.0001, 0.3292, 0.6028], ["Ga", 0.1663, 0.666, 0.5604], ["Ga", 0.333, 0.999, 0.5604], ["Ga", 0.166, 0.1662, 0.56], ["Ga", 0.3346, 0.5008, 0.5604], ["Ga", 0.5, 0.8338, 0.5609], ["Ga", 0.4986, 0.334, 0.5606], ["Ga", 0.6658, 0.6665, 0.5615], ["Ga", 0.8321, 0.9988, 0.5602], ["Ga", 0.6666, 0.1675, 0.5605], ["Ga", 0.8334, 0.5008, 0.5606], ["Ga", 0.9998, 0.8333, 0.5608], ["Ga", 0.0004, 0.3329, 0.56], ["N", 0.0, 0.5, 0.5463], ["N", 0.1667, 0.8333, 0.5463], ["N", 0.0, 0.0, 0.5463], ["N", 0.1667, 0.3333, 0.5463], ["N", 0.3333, 0.6667, 0.5463], ["N", 0.3333, 0.1667, 0.5463], ["N", 0.5, 0.5, 0.5463], ["N", 0.6667, 0.8333, 0.5463], ["N", 0.5, 0.0, 0.5463], ["N", 0.6667, 0.3333, 0.5463], ["N", 0.8333, 0.6667, 0.5463], ["N", 0.8333, 0.1667, 0.5463], ["Ga", 0.0, 0.5, 0.5032], ["Ga", 0.1667, 0.8333, 0.5032], ["Ga", 0.0, 0.0, 0.5032], ["Ga", 0.1667, 0.3333, 0.5032], ["Ga", 0.3333, 0.6667, 0.5032], ["Ga", 0.3333, 0.1667, 0.5032], ["Ga", 0.5, 0.5, 0.5032], ["Ga", 0.6667, 0.8333, 0.5032], ["Ga", 0.5, 0.0, 0.5032], ["Ga", 0.6667, 0.3333, 0.5032], ["Ga", 0.8333, 0.6667, 0.5032], ["Ga", 0.8333, 0.1667, 0.5032], ["N", 0.1667, 0.6667, 0.4891], ["N", 0.3333, 1.0, 0.4891], ["N", 0.1667, 0.1667, 0.4891], ["N", 0.3333, 0.5, 0.4891], ["N", 0.5, 0.8333, 0.4891], ["N", 0.5, 0.3333, 0.4891], ["N", 0.6667, 0.6667, 0.4891], ["N", 0.8333, 1.0, 0.4891], ["N", 0.6667, 0.1667, 0.4891], ["N", 0.8333, 0.5, 0.4891], ["N", 0.0, 0.8333, 0.4891], ["N", 1.0, 0.3333, 0.4891], ["Ga", 0.1667, 0.6667, 0.446], ["Ga", 0.3333, 1.0, 0.446], ["Ga", 0.1667, 0.1667, 0.446], ["Ga", 0.3333, 0.5, 0.446], ["Ga", 0.5, 0.8333, 0.446], ["Ga", 0.5, 0.3333, 0.446], ["Ga", 0.6667, 0.6667, 0.446], ["Ga", 0.8333, 1.0, 0.446], ["Ga", 0.6667, 0.1667, 0.446], ["Ga", 0.8333, 0.5, 0.446], ["Ga", 0.0, 0.8333, 0.446], ["Ga", 1.0, 0.3333, 0.446], ["N", 0.0, 0.5, 0.4319], ["N", 0.1667, 0.8333, 0.4319], ["N", 0.0, 0.0, 0.4319], ["N", 0.1667, 0.3333, 0.4319], ["N", 0.3333, 0.6667, 0.4319], ["N", 0.3333, 0.1667, 0.4319], ["N", 0.5, 0.5, 0.4319], ["N", 0.6667, 0.8333, 0.4319], ["N", 0.5, 0.0, 0.4319], ["N", 0.6667, 0.3333, 0.4319], ["N", 0.8333, 0.6667, 0.4319], ["N", 0.8333, 0.1667, 0.4319], ["Ga", 0.0, 0.5, 0.3889], ["Ga", 0.1667, 0.8333, 0.3889], ["Ga", 0.0, 0.0, 0.3889], ["Ga", 0.1667, 0.3333, 0.3889], ["Ga", 0.3333, 0.6667, 0.3889], ["Ga", 0.3333, 0.1667, 0.3889], ["Ga", 0.5, 0.5, 0.3889], ["Ga", 0.6667, 0.8333, 0.3889], ["Ga", 0.5, 0.0, 0.3889], ["Ga", 0.6667, 0.3333, 0.3889], ["Ga", 0.8333, 0.6667, 0.3889], ["Ga", 0.8333, 0.1667, 0.3889], ["N", 0.1667, 0.6667, 0.3748], ["N", 0.3333, 1.0, 0.3748], ["N", 0.1667, 0.1667, 0.3748], ["N", 0.3333, 0.5, 0.3748], ["N", 0.5, 0.8333, 0.3748], ["N", 0.5, 0.3333, 0.3748], ["N", 0.6667, 0.6667, 0.3748], ["N", 0.8333, 1.0, 0.3748], ["N", 0.6667, 0.1667, 0.3748], ["N", 0.8333, 0.5, 0.3748], ["N", 0.0, 0.8333, 0.3748], ["N", 1.0, 0.3333, 0.3748], ["H", 0.3333, 1.0, 0.3523], ["H", 0.1667, 0.1667, 0.3523], ["H", 0.3333, 0.5, 0.3523], ["H", 0.5, 0.8333, 0.3523], ["H", 0.6667, 0.6667, 0.3523], ["H", 0.6667, 0.1667, 0.3523], ["H", 0.8333, 0.5, 0.3523], ["H", 0.0, 0.8333, 0.3523], ["H", 1.0, 0.3333, 0.3523], ["Ga", 0.0008, 0.4961, 0.0003], ["Ga", 0.168, 0.8299, 0.9983], ["Ga", 0.0018, 0.9978, 0.9966], ["Ga", 0.1756, 0.3339, 0.9989], ["Ga", 0.3335, 0.6647, 0.003], ["Ga", 0.3334, 0.1619, 0.9988], ["Ga", 0.5047, 0.5044, 0.0025], ["Ga", 0.6676, 0.8356, 0.0016], ["Ga", 0.5017, 0.998, 0.999], ["Ga", 0.6662, 0.3303, 0.009], ["Ga", 0.8371, 0.6673, 0.9993], ["Ga", 0.8417, 0.1687, 0.9982], ["N", 0.1644, 0.6646, 0.0145], ["N", 0.3351, 0.9973, 0.0134], ["N", 0.1676, 0.1622, 0.013], ["N", 0.3354, 0.4981, 0.0158], ["N", 0.5014, 0.8347, 0.0152], ["N", 0.4988, 0.331, 0.0146], ["N", 0.6736, 0.6708, 0.0149], ["N", 0.8378, 0.0014, 0.0134], ["N", 0.6715, 0.1651, 0.0139], ["N", 0.8335, 0.4991, 0.0145], ["N", 0.0035, 0.8333, 0.0132], ["N", 0.0059, 0.3321, 0.0136], ["Ga", 0.1663, 0.6672, 0.0572], ["Ga", 0.3331, 0.9992, 0.0565], ["Ga", 0.166, 0.1655, 0.0562], ["Ga", 0.3325, 0.4991, 0.0579], ["Ga", 0.5004, 0.8336, 0.0576], ["Ga", 0.4973, 0.3326, 0.0582], ["Ga", 0.6683, 0.6679, 0.0575], ["Ga", 0.8351, 0.0005, 0.0565], ["Ga", 0.6675, 0.1637, 0.0578], ["Ga", 0.8356, 0.5025, 0.0581], ["Ga", 0.0012, 0.8345, 0.0562], ["Ga", 0.0011, 0.3329, 0.0566], ["N", 0.0, 0.5, 0.0712], ["N", 0.1667, 0.8333, 0.0712], ["N", 0.0, 0.0, 0.0712], ["N", 0.1667, 0.3333, 0.0712], ["N", 0.3333, 0.6667, 0.0712], ["N", 0.3333, 0.1667, 0.0712], ["N", 0.5, 0.5, 0.0712], ["N", 0.6667, 0.8333, 0.0712], ["N", 0.5, 0.0, 0.0712], ["N", 0.6667, 0.3333, 0.0712], ["N", 0.8333, 0.6667, 0.0712], ["N", 0.8333, 0.1667, 0.0712], ["Ga", 0.0, 0.5, 0.1143], ["Ga", 0.1667, 0.8333, 0.1143], ["Ga", 0.0, 0.0, 0.1143], ["Ga", 0.1667, 0.3333, 0.1143], ["Ga", 0.3333, 0.6667, 0.1143], ["Ga", 0.3333, 0.1667, 0.1143], ["Ga", 0.5, 0.5, 0.1143], ["Ga", 0.6667, 0.8333, 0.1143], ["Ga", 0.5, 0.0, 0.1143], ["Ga", 0.6667, 0.3333, 0.1143], ["Ga", 0.8333, 0.6667, 0.1143], ["Ga", 0.8333, 0.1667, 0.1143], ["N", 0.1667, 0.6667, 0.1284], ["N", 0.3333, 1.0, 0.1284], ["N", 0.1667, 0.1667, 0.1284], ["N", 0.3333, 0.5, 0.1284], ["N", 0.5, 0.8333, 0.1284], ["N", 0.5, 0.3333, 0.1284], ["N", 0.6667, 0.6667, 0.1284], ["N", 0.8333, 1.0, 0.1284], ["N", 0.6667, 0.1667, 0.1284], ["N", 0.8333, 0.5, 0.1284], ["N", 0.0, 0.8333, 0.1284], ["N", 1.0, 0.3333, 0.1284], ["Ga", 0.1667, 0.6667, 0.1715], ["Ga", 0.3333, 1.0, 0.1715], ["Ga", 0.1667, 0.1667, 0.1715], ["Ga", 0.3333, 0.5, 0.1715], ["Ga", 0.5, 0.8333, 0.1715], ["Ga", 0.5, 0.3333, 0.1715], ["Ga", 0.6667, 0.6667, 0.1715], ["Ga", 0.8333, 1.0, 0.1715], ["Ga", 0.6667, 0.1667, 0.1715], ["Ga", 0.8333, 0.5, 0.1715], ["Ga", 0.0, 0.8333, 0.1715], ["Ga", 1.0, 0.3333, 0.1715], ["N", 0.0, 0.5, 0.1856], ["N", 0.1667, 0.8333, 0.1856], ["N", 0.0, 0.0, 0.1856], ["N", 0.1667, 0.3333, 0.1856], ["N", 0.3333, 0.6667, 0.1856], ["N", 0.3333, 0.1667, 0.1856], ["N", 0.5, 0.5, 0.1856], ["N", 0.6667, 0.8333, 0.1856], ["N", 0.5, 0.0, 0.1856], ["N", 0.6667, 0.3333, 0.1856], ["N", 0.8333, 0.6667, 0.1856], ["N", 0.8333, 0.1667, 0.1856], ["Ga", 0.0, 0.5, 0.2286], ["Ga", 0.1667, 0.8333, 0.2286], ["Ga", 0.0, 0.0, 0.2286], ["Ga", 0.1667, 0.3333, 0.2286], ["Ga", 0.3333, 0.6667, 0.2286], ["Ga", 0.3333, 0.1667, 0.2286], ["Ga", 0.5, 0.5, 0.2286], ["Ga", 0.6667, 0.8333, 0.2286], ["Ga", 0.5, 0.0, 0.2286], ["Ga", 0.6667, 0.3333, 0.2286], ["Ga", 0.8333, 0.6667, 0.2286], ["Ga", 0.8333, 0.1667, 0.2286], ["N", 0.1667, 0.6667, 0.2427], ["N", 0.3333, 1.0, 0.2427], ["N", 0.1667, 0.1667, 0.2427], ["N", 0.3333, 0.5, 0.2427], ["N", 0.5, 0.8333, 0.2427], ["N", 0.5, 0.3333, 0.2427], ["N", 0.6667, 0.6667, 0.2427], ["N", 0.8333, 1.0, 0.2427], ["N", 0.6667, 0.1667, 0.2427], ["N", 0.8333, 0.5, 0.2427], ["N", 0.0, 0.8333, 0.2427], ["N", 1.0, 0.3333, 0.2427], ["H", 0.3333, 1.0, 0.2652], ["H", 0.1667, 0.1667, 0.2652], ["H", 0.3333, 0.5, 0.2652], ["H", 0.5, 0.8333, 0.2652], ["H", 0.6667, 0.6667, 0.2652], ["H", 0.6667, 0.1667, 0.2652], ["H", 0.8333, 0.5, 0.2652], ["H", 0.0, 0.8333, 0.2652], ["H", 1.0, 0.3333, 0.2652], ["Mg", 0.4925, 0.8076, 0.8911], ["Y", 0.8342, 0.4099, 0.8061], ["O", 0.6564, 0.837, 0.9602], ["Y", 0.6681, 0.6781, 0.687], ["O", 0.6506, 0.2143, 0.8314], ["O", 0.676, 0.9699, 0.8986], ["O", 0.0751, 0.3151, 0.7116], ["O", 0.8024, 0.3314, 0.8915], ["Y", 0.4448, 0.2974, 0.6858], ["Y", 0.4151, 0.2504, 0.8028], ["O", 0.5274, 0.7295, 0.7209], ["O", 0.3057, 0.1355, 0.6564], ["O", 0.3147, 0.3441, 0.7779], ["O", 0.4904, 0.5055, 0.6625], ["O", 0.4305, 0.1141, 0.8868], ["O", 0.6538, 0.844, 0.6612], ["Mg", 0.1144, 0.3044, 0.8661], ["O", 0.8382, 0.159, 0.6575], ["O", 0.701, 0.5806, 0.7275], ["O", 0.6318, 0.6816, 0.8429], ["Mg", 0.7977, 0.8078, 0.9439], ["O", 0.1233, 0.7183, 0.8475], ["O", 0.8555, 0.7989, 0.9045], ["Y", 0.8128, 0.4772, 0.9316], ["Y", 0.0267, 0.2215, 0.9288], ["O", 0.7129, 0.757, 0.7796], ["O", 0.8137, 0.5327, 0.8449], ["O", 0.846, 0.6695, 0.9585], ["O", 0.7738, 0.9983, 0.8294], ["O", 0.9565, 0.1249, 0.8826], ["Y", 0.1855, 0.4178, 0.8026], ["O", 0.0237, 0.4444, 0.7794], ["Y", 0.9562, 0.7363, 0.8717], ["O", 0.9802, 0.0058, 0.6576], ["Y", 0.8805, 0.7766, 0.7483], ["Mg", 0.8249, 0.9993, 0.6798], ["O", 0.483, 0.8503, 0.8493], ["O", 0.4833, 0.6389, 0.9048], ["O", 0.4407, 0.1085, 0.7735], ["O", 0.6372, 0.3489, 0.6571], ["O", 0.4135, 0.9282, 0.7243], ["Mg", 0.0135, 0.3082, 0.6704], ["O", 0.8876, 0.4527, 0.7212], ["O", 0.0979, 0.4254, 0.9043], ["O", 0.1984, 0.3268, 0.959], ["O", 0.6135, 0.4453, 0.7864], ["Y", 0.6121, 0.3249, 0.8709], ["O", 0.8462, 0.1641, 0.9575], ["Mg", 0.5931, 0.0993, 0.7959], ["O", 0.7275, 0.0863, 0.717], ["Y", 0.2624, 0.9656, 0.7458], ["O", 0.6048, 0.4181, 0.9123], ["O", 0.1889, 0.3499, 0.6561], ["O", 0.9732, 0.454, 0.6575], ["Y", 0.9729, 0.0474, 0.8068], ["Y", 0.786, 0.8869, 0.8704], ["O", 0.9528, 0.8723, 0.8372], ["O", 0.2785, 0.0227, 0.8292], ["Y", 0.0265, 0.5023, 0.869], ["Y", 0.3978, 0.351, 0.934], ["Y", 0.2342, 0.1243, 0.8672], ["O", 0.9798, 0.4867, 0.9605], ["O", 0.5176, 0.5211, 0.963], ["Y", 0.1031, 0.8229, 0.807], ["Y", 0.5091, 0.5455, 0.7571], ["O", 0.1749, 0.8267, 0.9572], ["O", 0.3322, 0.6697, 0.658], ["O", 0.7258, 0.2587, 0.7692], ["O", 0.8336, 0.6736, 0.6604], ["O", 0.4443, 0.3357, 0.8475], ["O", 0.5221, 0.0302, 0.6587], ["O", 0.2617, 0.3014, 0.8945], ["O", 0.9545, 0.3335, 0.8376], ["Y", 0.1263, 0.9681, 0.6791], ["O", 0.2409, 0.632, 0.7215], ["Mg", 0.4921, 0.6656, 0.9465], ["Y", 0.9705, 0.6165, 0.6822], ["O", 0.072, 0.9579, 0.774], ["Mg", 0.7359, 0.6244, 0.8119], ["Mg", 0.6772, 0.0103, 0.941], ["O", 0.9931, 0.6243, 0.9071], ["Y", 0.1823, 0.2348, 0.7394], ["O", 0.5815, 0.9414, 0.7725], ["Mg", 0.6839, 0.9056, 0.7393], ["Y", 0.6944, 0.2167, 0.679], ["Y", 0.4323, 0.5156, 0.8656], ["Mg", 0.0338, 0.8426, 0.9331], ["O", 0.3932, 0.6278, 0.784], ["O", 0.5783, 0.2524, 0.7153], ["O", 0.151, 0.9321, 0.896], ["Y", 0.3556, 0.9986, 0.9306], ["O", 0.2296, 0.7881, 0.7747], ["Y", 0.1711, 0.6216, 0.9337], ["O", 0.0087, 0.1905, 0.7707], ["O", 0.3301, 0.8093, 0.9057], ["Y", 0.3269, 0.9003, 0.8615], ["Y", 0.4575, 0.8454, 0.685], ["Mg", 0.3878, 0.7648, 0.752], ["Y", 0.5713, 0.8019, 0.8102], ["O", 0.9839, 0.9758, 0.9556], ["O", 0.1469, 0.2123, 0.8309], ["Y", 0.9014, 0.2687, 0.7433], ["O", 0.914, 0.639, 0.7842], ["O", 0.5202, 0.0126, 0.9589], ["Y", 0.0734, 0.6115, 0.7484], ["O", 0.3552, 0.1658, 0.9584], ["O", 0.1435, 0.8007, 0.6583], ["O", 0.3325, 0.658, 0.9633], ["O", 0.055, 0.7834, 0.7199], ["O", 0.2403, 0.4956, 0.8482], ["Mg", 0.5704, 0.1015, 0.7405], ["Y", 0.2923, 0.5071, 0.6905], ["Y", 0.7781, 0.1571, 0.8625], ["O", 0.2437, 0.1088, 0.7152], ["O", 0.8292, 0.8888, 0.7151], ["O", 0.3804, 0.4091, 0.7195], ["Mg", 0.7016, 0.4089, 0.7424]]}, "structure_after_r2scan": {"lattice_angstrom": [[9.567, 5.524, 0.0], [-9.567, 5.524, 0.0], [0.0, 0.0, 45.438]], "sites_fractional": [["Ga", 0.9963, 0.4922, 0.6168], ["Ga", 0.1647, 0.8271, 0.6175], ["Ga", 0.9955, 0.0018, 0.617], ["Ga", 0.1737, 0.3352, 0.6162], ["Ga", 0.331, 0.6652, 0.6175], ["Ga", 0.3274, 0.1608, 0.6164], ["Ga", 0.4963, 0.5002, 0.6204], ["Ga", 0.662, 0.8345, 0.6192], ["Ga", 0.5014, 0.0056, 0.6178], ["Ga", 0.6613, 0.3397, 0.6169], ["Ga", 0.8338, 0.6698, 0.6189], ["Ga", 0.833, 0.1646, 0.616], ["N", 0.1627, 0.6607, 0.6033], ["N", 0.3313, 0.9953, 0.6032], ["N", 0.1635, 0.1646, 0.6024], ["N", 0.3374, 0.5039, 0.6028], ["N", 0.4982, 0.8358, 0.604], ["N", 0.4925, 0.3337, 0.6035], ["N", 0.6647, 0.6672, 0.6055], ["N", 0.8272, 0.9963, 0.6029], ["N", 0.6684, 0.1731, 0.6036], ["N", 0.8331, 0.503, 0.6038], ["N", 0.9998, 0.8348, 0.6039], ["N", 0.0013, 0.3297, 0.6027], ["Ga", 0.1664, 0.6659, 0.5605], ["Ga", 0.3332, 0.9991, 0.5605], ["Ga", 0.1661, 0.1664, 0.5601], ["Ga", 0.3348, 0.5009, 0.5604], ["Ga", 0.5001, 0.8338, 0.561], ["Ga", 0.4986, 0.334, 0.5606], ["Ga", 0.6661, 0.6665, 0.5616], ["Ga", 0.8323, 0.9989, 0.5602], ["Ga", 0.6668, 0.1676, 0.5605], ["Ga", 0.8335, 0.5009, 0.5607], ["Ga", 0.9999, 0.8334, 0.5608], ["Ga", 0.0005, 0.333, 0.5601], ["N", 0.0, 0.5, 0.5463], ["N", 0.1667, 0.8333, 0.5463], ["N", 0.0, 0.0, 0.5463], ["N", 0.1667, 0.3333, 0.5463], ["N", 0.3333, 0.6667, 0.5463], ["N", 0.3333, 0.1667, 0.5463], ["N", 0.5, 0.5, 0.5463], ["N", 0.6667, 0.8333, 0.5463], ["N", 0.5, 0.0, 0.5463], ["N", 0.6667, 0.3333, 0.5463], ["N", 0.8333, 0.6667, 0.5463], ["N", 0.8333, 0.1667, 0.5463], ["Ga", 0.0, 0.5, 0.5032], ["Ga", 0.1667, 0.8333, 0.5032], ["Ga", 0.0, 0.0, 0.5032], ["Ga", 0.1667, 0.3333, 0.5032], ["Ga", 0.3333, 0.6667, 0.5032], ["Ga", 0.3333, 0.1667, 0.5032], ["Ga", 0.5, 0.5, 0.5032], ["Ga", 0.6667, 0.8333, 0.5032], ["Ga", 0.5, 0.0, 0.5032], ["Ga", 0.6667, 0.3333, 0.5032], ["Ga", 0.8333, 0.6667, 0.5032], ["Ga", 0.8333, 0.1667, 0.5032], ["N", 0.1667, 0.6667, 0.4891], ["N", 0.3333, 1.0, 0.4891], ["N", 0.1667, 0.1667, 0.4891], ["N", 0.3333, 0.5, 0.4891], ["N", 0.5, 0.8333, 0.4891], ["N", 0.5, 0.3333, 0.4891], ["N", 0.6667, 0.6667, 0.4891], ["N", 0.8333, 1.0, 0.4891], ["N", 0.6667, 0.1667, 0.4891], ["N", 0.8333, 0.5, 0.4891], ["N", 0.0, 0.8333, 0.4891], ["N", 1.0, 0.3333, 0.4891], ["Ga", 0.1667, 0.6667, 0.446], ["Ga", 0.3333, 1.0, 0.446], ["Ga", 0.1667, 0.1667, 0.446], ["Ga", 0.3333, 0.5, 0.446], ["Ga", 0.5, 0.8333, 0.446], ["Ga", 0.5, 0.3333, 0.446], ["Ga", 0.6667, 0.6667, 0.446], ["Ga", 0.8333, 1.0, 0.446], ["Ga", 0.6667, 0.1667, 0.446], ["Ga", 0.8333, 0.5, 0.446], ["Ga", 0.0, 0.8333, 0.446], ["Ga", 1.0, 0.3333, 0.446], ["N", 0.0, 0.5, 0.4319], ["N", 0.1667, 0.8333, 0.4319], ["N", 0.0, 0.0, 0.4319], ["N", 0.1667, 0.3333, 0.4319], ["N", 0.3333, 0.6667, 0.4319], ["N", 0.3333, 0.1667, 0.4319], ["N", 0.5, 0.5, 0.4319], ["N", 0.6667, 0.8333, 0.4319], ["N", 0.5, 0.0, 0.4319], ["N", 0.6667, 0.3333, 0.4319], ["N", 0.8333, 0.6667, 0.4319], ["N", 0.8333, 0.1667, 0.4319], ["Ga", 0.0, 0.5, 0.3889], ["Ga", 0.1667, 0.8333, 0.3889], ["Ga", 0.0, 0.0, 0.3889], ["Ga", 0.1667, 0.3333, 0.3889], ["Ga", 0.3333, 0.6667, 0.3889], ["Ga", 0.3333, 0.1667, 0.3889], ["Ga", 0.5, 0.5, 0.3889], ["Ga", 0.6667, 0.8333, 0.3889], ["Ga", 0.5, 0.0, 0.3889], ["Ga", 0.6667, 0.3333, 0.3889], ["Ga", 0.8333, 0.6667, 0.3889], ["Ga", 0.8333, 0.1667, 0.3889], ["N", 0.1667, 0.6667, 0.3748], ["N", 0.3333, 1.0, 0.3748], ["N", 0.1667, 0.1667, 0.3748], ["N", 0.3333, 0.5, 0.3748], ["N", 0.5, 0.8333, 0.3748], ["N", 0.5, 0.3333, 0.3748], ["N", 0.6667, 0.6667, 0.3748], ["N", 0.8333, 1.0, 0.3748], ["N", 0.6667, 0.1667, 0.3748], ["N", 0.8333, 0.5, 0.3748], ["N", 0.0, 0.8333, 0.3748], ["N", 1.0, 0.3333, 0.3748], ["H", 0.3333, 1.0, 0.3523], ["H", 0.1667, 0.1667, 0.3523], ["H", 0.3333, 0.5, 0.3523], ["H", 0.5, 0.8333, 0.3523], ["H", 0.6667, 0.6667, 0.3523], ["H", 0.6667, 0.1667, 0.3523], ["H", 0.8333, 0.5, 0.3523], ["H", 0.0, 0.8333, 0.3523], ["H", 1.0, 0.3333, 0.3523], ["Ga", 0.0005, 0.4971, 0.9996], ["Ga", 0.1678, 0.8321, 0.998], ["Ga", 0.001, 0.9987, 0.9967], ["Ga", 0.1745, 0.3349, 0.9985], ["Ga", 0.3325, 0.6657, 0.0023], ["Ga", 0.3331, 0.1637, 0.9985], ["Ga", 0.504, 0.506, 0.0021], ["Ga", 0.6671, 0.8369, 0.0013], ["Ga", 0.5014, 0.9996, 0.9987], ["Ga", 0.6656, 0.3312, 0.0087], ["Ga", 0.8369, 0.6686, 0.999], ["Ga", 0.8409, 0.1697, 0.9981], ["N", 0.1639, 0.666, 0.0142], ["N", 0.3351, 0.999, 0.0132], ["N", 0.1673, 0.1636, 0.0129], ["N", 0.3347, 0.4995, 0.0155], ["N", 0.5007, 0.8356, 0.0149], ["N", 0.4986, 0.3328, 0.0144], ["N", 0.6731, 0.672, 0.0147], ["N", 0.837, 0.0025, 0.0134], ["N", 0.6709, 0.166, 0.0139], ["N", 0.8336, 0.5002, 0.0142], ["N", 0.0034, 0.8343, 0.0132], ["N", 0.0053, 0.3334, 0.0134], ["Ga", 0.1662, 0.6674, 0.0569], ["Ga", 0.333, 0.9993, 0.0563], ["Ga", 0.1658, 0.1657, 0.056], ["Ga", 0.3323, 0.4993, 0.0576], ["Ga", 0.5002, 0.8337, 0.0574], ["Ga", 0.4972, 0.3328, 0.058], ["Ga", 0.6683, 0.6681, 0.0573], ["Ga", 0.8349, 0.0006, 0.0564], ["Ga", 0.6674, 0.1638, 0.0576], ["Ga", 0.8358, 0.5027, 0.0578], ["Ga", 0.0012, 0.8346, 0.0561], ["Ga", 0.0012, 0.3331, 0.0564], ["N", 0.0, 0.5, 0.0712], ["N", 0.1667, 0.8333, 0.0712], ["N", 0.0, 0.0, 0.0712], ["N", 0.1667, 0.3333, 0.0712], ["N", 0.3333, 0.6667, 0.0712], ["N", 0.3333, 0.1667, 0.0712], ["N", 0.5, 0.5, 0.0712], ["N", 0.6667, 0.8333, 0.0712], ["N", 0.5, 0.0, 0.0712], ["N", 0.6667, 0.3333, 0.0712], ["N", 0.8333, 0.6667, 0.0712], ["N", 0.8333, 0.1667, 0.0712], ["Ga", 0.0, 0.5, 0.1143], ["Ga", 0.1667, 0.8333, 0.1143], ["Ga", 0.0, 0.0, 0.1143], ["Ga", 0.1667, 0.3333, 0.1143], ["Ga", 0.3333, 0.6667, 0.1143], ["Ga", 0.3333, 0.1667, 0.1143], ["Ga", 0.5, 0.5, 0.1143], ["Ga", 0.6667, 0.8333, 0.1143], ["Ga", 0.5, 0.0, 0.1143], ["Ga", 0.6667, 0.3333, 0.1143], ["Ga", 0.8333, 0.6667, 0.1143], ["Ga", 0.8333, 0.1667, 0.1143], ["N", 0.1667, 0.6667, 0.1284], ["N", 0.3333, 1.0, 0.1284], ["N", 0.1667, 0.1667, 0.1284], ["N", 0.3333, 0.5, 0.1284], ["N", 0.5, 0.8333, 0.1284], ["N", 0.5, 0.3333, 0.1284], ["N", 0.6667, 0.6667, 0.1284], ["N", 0.8333, 1.0, 0.1284], ["N", 0.6667, 0.1667, 0.1284], ["N", 0.8333, 0.5, 0.1284], ["N", 0.0, 0.8333, 0.1284], ["N", 1.0, 0.3333, 0.1284], ["Ga", 0.1667, 0.6667, 0.1715], ["Ga", 0.3333, 1.0, 0.1715], ["Ga", 0.1667, 0.1667, 0.1715], ["Ga", 0.3333, 0.5, 0.1715], ["Ga", 0.5, 0.8333, 0.1715], ["Ga", 0.5, 0.3333, 0.1715], ["Ga", 0.6667, 0.6667, 0.1715], ["Ga", 0.8333, 1.0, 0.1715], ["Ga", 0.6667, 0.1667, 0.1715], ["Ga", 0.8333, 0.5, 0.1715], ["Ga", 0.0, 0.8333, 0.1715], ["Ga", 1.0, 0.3333, 0.1715], ["N", 0.0, 0.5, 0.1856], ["N", 0.1667, 0.8333, 0.1856], ["N", 0.0, 0.0, 0.1856], ["N", 0.1667, 0.3333, 0.1856], ["N", 0.3333, 0.6667, 0.1856], ["N", 0.3333, 0.1667, 0.1856], ["N", 0.5, 0.5, 0.1856], ["N", 0.6667, 0.8333, 0.1856], ["N", 0.5, 0.0, 0.1856], ["N", 0.6667, 0.3333, 0.1856], ["N", 0.8333, 0.6667, 0.1856], ["N", 0.8333, 0.1667, 0.1856], ["Ga", 0.0, 0.5, 0.2286], ["Ga", 0.1667, 0.8333, 0.2286], ["Ga", 0.0, 0.0, 0.2286], ["Ga", 0.1667, 0.3333, 0.2286], ["Ga", 0.3333, 0.6667, 0.2286], ["Ga", 0.3333, 0.1667, 0.2286], ["Ga", 0.5, 0.5, 0.2286], ["Ga", 0.6667, 0.8333, 0.2286], ["Ga", 0.5, 0.0, 0.2286], ["Ga", 0.6667, 0.3333, 0.2286], ["Ga", 0.8333, 0.6667, 0.2286], ["Ga", 0.8333, 0.1667, 0.2286], ["N", 0.1667, 0.6667, 0.2427], ["N", 0.3333, 1.0, 0.2427], ["N", 0.1667, 0.1667, 0.2427], ["N", 0.3333, 0.5, 0.2427], ["N", 0.5, 0.8333, 0.2427], ["N", 0.5, 0.3333, 0.2427], ["N", 0.6667, 0.6667, 0.2427], ["N", 0.8333, 1.0, 0.2427], ["N", 0.6667, 0.1667, 0.2427], ["N", 0.8333, 0.5, 0.2427], ["N", 0.0, 0.8333, 0.2427], ["N", 1.0, 0.3333, 0.2427], ["H", 0.3333, 1.0, 0.2652], ["H", 0.1667, 0.1667, 0.2652], ["H", 0.3333, 0.5, 0.2652], ["H", 0.5, 0.8333, 0.2652], ["H", 0.6667, 0.6667, 0.2652], ["H", 0.6667, 0.1667, 0.2652], ["H", 0.8333, 0.5, 0.2652], ["H", 0.0, 0.8333, 0.2652], ["H", 1.0, 0.3333, 0.2652], ["Mg", 0.4886, 0.8107, 0.8906], ["Y", 0.8313, 0.415, 0.8054], ["O", 0.6555, 0.8389, 0.9599], ["Y", 0.67, 0.6771, 0.6871], ["O", 0.6449, 0.2197, 0.8307], ["O", 0.6707, 0.9729, 0.8982], ["O", 0.0779, 0.3113, 0.7117], ["O", 0.8002, 0.3353, 0.8916], ["Y", 0.446, 0.2962, 0.6859], ["Y", 0.4284, 0.2546, 0.8033], ["O", 0.5272, 0.7277, 0.7201], ["O", 0.306, 0.1351, 0.6562], ["O", 0.3235, 0.345, 0.7786], ["O", 0.4928, 0.5046, 0.6623], ["O", 0.4331, 0.1212, 0.8866], ["O", 0.6564, 0.8431, 0.6609], ["Mg", 0.1077, 0.3072, 0.8652], ["O", 0.841, 0.1594, 0.6573], ["O", 0.7042, 0.5808, 0.7275], ["O", 0.6286, 0.6839, 0.8424], ["Mg", 0.7967, 0.8083, 0.9438], ["O", 0.1262, 0.7276, 0.8474], ["O", 0.8552, 0.8066, 0.9041], ["Y", 0.8122, 0.4793, 0.9311], ["Y", 0.0238, 0.2367, 0.928], ["O", 0.7142, 0.7616, 0.7788], ["O", 0.8183, 0.538, 0.8455], ["O", 0.8437, 0.6695, 0.9584], ["O", 0.7709, 0.0028, 0.8288], ["O", 0.95, 0.1314, 0.8828], ["Y", 0.185, 0.4154, 0.8017], ["O", 0.0235, 0.4472, 0.7793], ["Y", 0.9612, 0.7481, 0.8718], ["O", 0.9813, 0.004, 0.6574], ["Y", 0.8833, 0.7783, 0.7483], ["Mg", 0.8268, 0.9994, 0.6799], ["O", 0.4814, 0.8537, 0.8485], ["O", 0.4806, 0.6431, 0.9044], ["O", 0.4449, 0.1089, 0.7735], ["O", 0.6374, 0.3459, 0.6569], ["O", 0.4158, 0.9279, 0.7237], ["Mg", 0.0159, 0.3088, 0.6707], ["O", 0.8914, 0.453, 0.721], ["O", 0.0974, 0.4359, 0.9032], ["O", 0.1954, 0.3291, 0.9586], ["O", 0.6251, 0.4498, 0.787], ["Y", 0.6148, 0.3349, 0.8709], ["O", 0.8437, 0.1667, 0.9575], ["Mg", 0.5983, 0.1001, 0.7958], ["O", 0.7317, 0.0858, 0.7168], ["Y", 0.2678, 0.9688, 0.7457], ["O", 0.6025, 0.4205, 0.9127], ["O", 0.1911, 0.3519, 0.656], ["O", 0.9749, 0.4543, 0.6573], ["Y", 0.9711, 0.0482, 0.8066], ["Y", 0.7802, 0.8899, 0.87], ["O", 0.9405, 0.864, 0.835], ["O", 0.2776, 0.0288, 0.8288], ["Y", 0.0232, 0.5094, 0.8677], ["Y", 0.3938, 0.354, 0.9337], ["Y", 0.2393, 0.135, 0.8669], ["O", 0.981, 0.4881, 0.9598], ["O", 0.5137, 0.5234, 0.9627], ["Y", 0.1073, 0.8291, 0.8065], ["Y", 0.5144, 0.5452, 0.7576], ["O", 0.1755, 0.832, 0.9568], ["O", 0.3347, 0.6689, 0.6578], ["O", 0.7291, 0.2587, 0.7688], ["O", 0.836, 0.6722, 0.6603], ["O", 0.4433, 0.3403, 0.8477], ["O", 0.5257, 0.0297, 0.6583], ["O", 0.2596, 0.3091, 0.8939], ["O", 0.9492, 0.3359, 0.8376], ["Y", 0.1275, 0.9677, 0.6794], ["O", 0.2377, 0.6303, 0.7208], ["Mg", 0.4903, 0.6691, 0.9461], ["Y", 0.9755, 0.6178, 0.6824], ["O", 0.0742, 0.9625, 0.7731], ["Mg", 0.7464, 0.6383, 0.8128], ["Mg", 0.676, 0.0119, 0.9408], ["O", 0.9909, 0.6301, 0.9068], ["Y", 0.1885, 0.2351, 0.7402], ["O", 0.5835, 0.942, 0.7719], ["Mg", 0.6847, 0.9024, 0.7392], ["Y", 0.6967, 0.2162, 0.6791], ["Y", 0.4279, 0.5186, 0.8653], ["Mg", 0.035, 0.8502, 0.9329], ["O", 0.3943, 0.6272, 0.7829], ["O", 0.58, 0.2506, 0.7151], ["O", 0.1522, 0.9398, 0.8953], ["Y", 0.357, 0.0051, 0.9301], ["O", 0.2324, 0.7913, 0.7743], ["Y", 0.1707, 0.63, 0.9328], ["O", 0.0191, 0.2014, 0.7718], ["O", 0.3284, 0.8155, 0.9051], ["Y", 0.3292, 0.9095, 0.8612], ["Y", 0.4603, 0.8452, 0.6846], ["Mg", 0.3883, 0.7627, 0.7511], ["Y", 0.5683, 0.8015, 0.8096], ["O", 0.9813, 0.9742, 0.9562], ["O", 0.1404, 0.2103, 0.8314], ["Y", 0.9071, 0.2716, 0.7435], ["O", 0.9196, 0.6459, 0.784], ["O", 0.5202, 0.0169, 0.9586], ["Y", 0.0747, 0.6146, 0.7488], ["O", 0.3554, 0.1702, 0.9582], ["O", 0.1455, 0.8019, 0.658], ["O", 0.3306, 0.6621, 0.9627], ["O", 0.0577, 0.7853, 0.7198], ["O", 0.2379, 0.4969, 0.8467], ["Mg", 0.5746, 0.0994, 0.7404], ["Y", 0.2951, 0.5071, 0.691], ["Y", 0.7737, 0.1608, 0.8624], ["O", 0.2483, 0.111, 0.7148], ["O", 0.8297, 0.887, 0.7148], ["O", 0.3841, 0.4097, 0.7198], ["Mg", 0.7054, 0.4081, 0.7414]]}, "definitions": "The barrier for holes is the channel's valence edge less the insulator's, and that for electrons is the insulator's conduction edge less the channel's. By our own rule, the glass's valence edge passes over one filled level for every 20 anions, which in oxides usually puts it 0.2 to 0.7 eV under the highest, and with nitrogen can put it further. Its conduction edge passes over up to as many empty levels that are spread over fewer than ten atoms.", "run_times": ["r²SCAN and HSE06 on the channel's crystal (4 atoms): 11 s on 16 vCPUs (Intel Xeon).", "melt, quench and vibrations of the glass with PET-MAD, 6 runs (101 atoms): 1,499 to 1,722 s each on 4 vCPUs (AMD EPYC).", "r²SCAN relaxation of the glass in the DFT code, 6 runs (101 atoms): 136 to 743 s each on 16 vCPUs (AMD EPYC, Intel Xeon).", "levels of the glass in the DFT code, once with HSE06 and twice with dielectric-dependent PBE0, 6 runs (101 atoms): 193 to 607 s each on 16 vCPUs (AMD EPYC, Intel Xeon).", "melt and quench of the insulator on the channel with PET-MAD, 10 runs (285 atoms): 674 to 2,874 s each on 16 vCPUs (AMD EPYC, Intel Xeon).", "r²SCAN relaxation of the stack in the DFT code, 10 runs (375 atoms): 309 to 876 s each on 16 vCPUs (AMD EPYC, Intel Xeon)."]}